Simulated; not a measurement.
{"formula": "Y3PdAl5", "space_group": "P-62m", "property": "Bader charges", "method": {"name": "r²SCAN, with Bader's analysis of the density", "program": "our DFT code", "known_error": "In our tests on over 100 crystals, our DFT code's and VASP's mean charges of an element differed by 0.01 e in the median, and by about 0.3 e at most, in perchlorates, where our DFT code's match a calculation with all the electrons."}, "notes": ["Sites are numbered by element in the order of the structure's list, and are given only where an element's atoms differ by 0.05 e or more.", "A Bader charge is not an oxidation state: in a salt it's usually smaller, and in an alloy it also counts how the atoms share the space.", "Our own script averages the atoms' charges, and gives any maximum of the density on a bond between two like atoms of a non-metal or metalloid to those atoms.", "Electrons between the atoms, as in an electride, count as an atom's unless the density has a maximum there."], "values": {"mean_charges_e": {"Y": 1.52, "Pd": -2.56, "Al": -0.4}, "charges_of_unlike_sites_e": {"Al1": -1.39, "Al2": 0.26}, "mean_basin_volumes_Å3": {"Y": 16.5, "Pd": 29.9, "Al": 21.2}}, "structure": {"cell": {"a": 6.997, "c": 4.376}, "sites": [["Y", "3f", 0.4141, 0, 0], ["Pd", "1a", 0, 0, 0], ["Al", "2d", "1/3", "2/3", 0.5], ["Al", "3g", 0.7671, 0, 0.5]], "relaxed_in": "r²SCAN", "starting_structure": "a calculated one from the Alexandria database"}, "ground_state": {"method": "r²SCAN", "program": "our DFT code", "energy_above_hull_meV_per_atom": 0, "magnetic_order": "none"}, "run_times": {"this_property": ["Our DFT code, r²SCAN single point with Bader charges (9 atoms, 539 k-points): 18 s on 4 vCPUs (AMD EPYC)."]}}